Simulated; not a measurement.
{"formula": "PbAcCuS3", "space_group": "P2_1/m", "property": "band gap", "method": {"name": "HSE06, without phonons or spin–orbit coupling, but for the values that name the coupling", "program": "dft", "known_error": "In our tests on 80 compounds of Cu or Ag, HSE06 missed the measured gap by 0.35 eV on average, and was usually too narrow."}, "notes": ["The change that spin–orbit coupling makes to the gap is from HSE06 made self-consistent with it."], "caution": "The crystal's structure or ground state is in some doubt; see the notes after the results.", "structure": {"cell": {"a": 8.654, "b": 4.016, "c": 8.734, "beta": 99.37}, "sites": [["Pb", "2e", 0.1717, 0.25, 0.1481], ["Cu", "2e", 0.5869, 0.25, 0.585], ["Ac", "2e", 0.2252, 0.25, 0.6607], ["S", "2e", 0.5063, 0.25, 0.3109], ["S", "2e", 0.8387, 0.25, 0.0998], ["S", "2e", 0.8617, 0.25, 0.6026]], "relaxed_in": "r²SCAN+rVV10", "starting_structure": "a calculated one from the Alexandria database"}, "values": {"band_gap_eV": 2.32, "gap_type": "direct", "valence_top_at": "Γ", "conduction_bottom_at": "Γ", "least_direct_gap_eV": 2.32, "band_gap_with_spin_orbit_eV": 2.25, "least_direct_gap_with_spin_orbit_eV": 2.25}, "ground_state": {"method": "r²SCAN+rVV10", "program": "dft", "energy_above_hull_meV_per_atom": 52, "band_gap_eV": 1.59, "band_gap_with_spin_orbit_eV": 1.51, "magnetic_order": "none"}, "notes_on_the_results": {"notes": ["The remaining notes are on the crystal's structure and ground state.", "Another structure of this formula, one built by analogy with a form of PbYCuS₃, in space group Pnma, lies 41 meV per atom below the crystal."]}, "run_times": {"this_property": ["HSE06 single point with band energies (12 atoms, 36 k-points, bands at 4 k-points): 42 s on 32 vCPUs (Intel Xeon).", "HSE06 single point with band energies (12 atoms, 12 k-points, bands at 1 k-point): 15 s on 16 vCPUs (Intel Xeon).", "HSE06+SOC single point with band energies (12 atoms, 12 k-points, bands at 1 k-point): 7.2 min on 32 vCPUs (Intel Xeon).", "Together these used 4.3 vCPU-hours."]}}